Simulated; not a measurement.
{"property": "capture of carriers at a defect's level", "host": "α-quartz SiO₂", "formula": "SiO2", "space_group": "P3_221", "defect": "a vacancy of O next to a vacancy of Si", "symbol": "v_O–v_Si", "level": "(+2/+1)", "method": "Every value is calculated by DFT, and not measured, in our plane-wave PAW DFT code. Each is under its method's name: the screened hybrid HSE06; DD-r²SCAN, which is r²SCAN with a share of 1/ε∞ = 0.417 of unscreened exact exchange; the middle-range hybrid HISS; or plain r²SCAN, whose gap is too narrow. The cell has 144 sites, on r²SCAN's lattice, with one mean-value k-point and smooth cutoffs centred on 510 eV (HSE06 and HISS) and 540 eV (DD-r²SCAN and r²SCAN). Each charge's start came from a search of many sites, shapes and spins in r²SCAN and HSE06, on an earlier build. HSE06 relaxed those starts. To find two states that a downhill path joins, one charge's structure is then given the other charge and relaxed. Each method relaxed both states at those spins, and followed each along the line through the minima, with closed shells kept unpolarised. Lower electronic states were searched for at both minima's structures, and not at the other points. The points take a looser SCF tolerance than the default, which moved a test's energy by under 0.2 meV. Where the carrier leaves its orbital on the defect, the difference of the two curves is extended as a straight line. Levels have Kumagai and Oba's correction (Phys. Rev. B 89, 195205), and count from that method's own band edges. The ions beyond the cell are added, as a second vibration that a point charge displaces, to the relaxation energies, Huang–Rhys factors, light, barriers and cross-sections. Cross-sections follow Alkauskas, Yan and Van de Walle (Phys. Rev. B 90, 075202), on each method's anharmonic curves. All take HSE06's electron–phonon coupling with the bands within 26 meV of the edge, uncorrected for the cell's charge, and a point charge's Sommerfeld factor at HSE06's harmonic mean mass. That analysis is by our own code. There is no spin–orbit coupling, dispersion term, vibrational entropy or narrowing of the gap by vibrations.", "lab_check": {"result": "This kind missed most of the marks that were set before it was compared with measurements. Only its levels passed. The figures are HSE06's, mostly for Si, Ge and GaN, and no gate oxide or silicon nitride was checked.", "levels": "Passed in HSE06 and DD-r²SCAN, and missed in the other two. 55 of 57 were found, and missed by 0.13 eV on average (10% of the gap), and by up to 0.67. DD-r²SCAN's missed by 0.13, HISS's by 0.18 and r²SCAN's by 0.28. Differences within a host missed by 0.14 eV, which is 90% of their mean size, though those over 0.2 eV had the right sign in 93% of pairs. The only three in oxides (Ga₂O₃ and ZnO) were all about 0.4 eV too shallow (34 to 71% of their depth). HSE06's gaps of GaN and AlN are 8% too narrow, and the other hybrids' 5 to 16% too wide. Oxides' gaps may be further off.", "relaxation_energies": "Missed. 20 were too large by 0.17 eV on average (53% of the measured mean), as an offset and not a factor, and the other hybrids' were larger still. In GaN about 0.07 eV of that comes from how the measured ones are defined. Changes within a host were good to 28%, and those over 0.1 eV had the right sign in 96% of pairs. Ten phonon energies were 37% too low, largely as they leave out the ions beyond the cell.", "light": "Missed. All 16 energies were too low, by 0.45 eV on average (17%; DD-r²SCAN's missed by 12% and HISS's by 11%) and by up to 1.3 in ZnO, though changes over 0.2 eV within a host all had the right sign. Ten widths in GaN were within 11% on average, but their order was unreliable.", "cross_sections": "Missed badly. 30 of 44 got a value. The 16 that release under three times their relaxation energy were off by a median factor of 10, and by up to 10⁵. The other 14 were off by a median factor of about 6,000, and by up to 10¹⁰ or more, nearly all too low, as were all 7 at attractive centres.", "barriers": "Missed. The cross-sections' own had a value for only 11, which missed by 0.02 eV on average, or as much as their size. Of the 16 classical barriers on the curves, 8 were under 0.1 eV, and the rest were 0.12 to 2.3 eV. So a high barrier or a small cross-section here doesn't show that the real capture is slow."}, "known_error": "A random sample, of 69 levels of 25 defects, was repeated in HSE06 in a cell about twice as large, at one k-point. In gaps over 2 eV the levels moved by 0.3% of the gap on average, the relaxation energies by 1.5% of their mean and the barriers by 5% of theirs. In narrower gaps those were 1.3%, 7% and 27%, the last mostly in a few cases. Cross-sections typically moved under twofold, but at worst by over 10⁵ (in Ge). By the later, fuller set of those repeats, about one in nine distances between the minima, and one in seven Huang–Rhys factors, moved by 10% or more. Searching 26 crossings in all coordinates changed their barriers by about 20% of their mean, and lowered 5 by over 0.1 eV. In a small cell, VASP's HSE06 repeated 172 sums of the two relaxation energies to 0.3% of their mean in the wider gaps, and to 0.5% in the narrower. In one more it ended in another electronic state, and was 55% higher. A barrier that rests on an extended curve is rough. Searching 61 defects again, with three times the random moves, found a lower state at 7 of their 183 stable charges (4%).", "definitions": "Q is the mass-weighted distance along the straight line from the higher charge's minimum (x = 0) to the lower's (x = 1). A charge's relaxation energy is its energy at the other's structure above its own minimum. Its phonon energy is from the cell's curvature along Q about that minimum, and its Huang–Rhys factor counts the phonons in its relaxation. A barrier on the curves is the least classical energy at which the two states meet, with the carrier at its band's edge. Tunnelling or a crossing off the line can make a real activation energy far lower, and a repulsive centre's field adds to it. Marcus's is (released − λ)²/4λ, for the mean relaxation energy λ, where the two are within twofold. A capture is inverted if it releases more than the final charge's relaxation energy. Light's energies are vertical ones, between the level and that band's edge. They're given where they lie in the gap and both charges keep the carrier on the defect, and don't show that it glows. A width is at half height, for a Gaussian. It takes one vibration along the line for all those in the cell, and so is narrower than they would give wherever soft and stiff ones both take part. A cross-section is for direct capture by many phonons alone, into one final structure, and is the coefficient over √(3kT/m), with the density-of-states mass. It leaves out capture through excited or hydrogen-like states, other vibrations, Auger capture and light, so a real one can be far larger. The carrier is taken to be in its band, though many oxides trap holes by themselves. A host's atom between the sites, with an empty site beside it, has sometimes just swung aside by about 1 Å, with its bonds whole. A small v is a vacancy.", "notes_with_values_in_HSE06_unless_they_name_another_method": ["Some of these results are doubtful; see the notes after them."], "band_gap_eV": {"HSE06": 7.82, "DD-r²SCAN": 10.58, "HISS": 8.97, "r²SCAN": 6.61}, "level_above_valence_band_eV": {"HSE06": 1.12, "DD-r²SCAN": 2.76, "HISS": 1.9, "r²SCAN": -0.32}, "distance_between_the_minima_u½Å": {"HSE06": 18.95, "DD-r²SCAN": 19.31, "HISS": 19.2, "r²SCAN": 19.2}, "longest_move_of_an_atom_Å": {"HSE06": 1.36, "DD-r²SCAN": 1.38, "HISS": 1.37, "r²SCAN": 1.37}, "part_of_each_relaxation_energy_from_ions_beyond_the_cell_eV": 0.33, "states": [{"charge": 2, "net_spin_μB": 0, "structure_in_HSE06": "One Si lies between the sites, with 4 O at 1.57 to 1.84 Å. One O lies between the sites, with 2 Si at 1.68 to 1.69 Å. One Si lies between the sites, with 4 O at 1.57 to 1.80 Å. One O lies between the sites, with 2 Si at 1.60 to 1.66 Å. One O lies between the sites, with 3 Si at 1.75 to 1.84 Å. One O lies between the sites, with 2 Si at 1.63 to 1.65 Å. One O lies 0.81 Å from a 2-fold site of O, with 2 Si at 1.65 to 1.67 Å. One O lies 0.94 Å from a 2-fold site of O, with 1 O at 1.19 Å. A 2-fold site of O is empty, 5.36 Å from the Si, 1.33 Å from the O and 5.66 Å from the Si. A 2-fold site of O is empty, 5.38 Å from the Si, 1.69 Å from the O and 4.79 Å from the Si. A 2-fold site of O is empty. A 2-fold site of O is empty. A 4-fold site of Si is empty, 1.41 Å from the Si, 4.22 Å from the O and 5.61 Å from the Si. A 4-fold site of Si is empty, 4.39 Å from the Si, 1.58 Å from the O and 4.55 Å from the Si. A 2-fold site of O is empty, 2.99 Å from the Si, 2.61 Å from the O and 5.35 Å from the Si. A 4-fold site of Si is empty, 5.22 Å from the Si, 4.37 Å from the O and 1.51 Å from the Si. A 2-fold site of O is empty, 6.49 Å from the Si.", "relaxation_is_a_rough_one_from_an_extended_curve_in": "HSE06, HISS and r²SCAN", "relaxation_energy_eV": {"HSE06": 4.18, "DD-r²SCAN": 4.28, "HISS": 4.98, "r²SCAN": 3.25}, "phonon_energy_meV": {"HSE06": 48, "DD-r²SCAN": 48, "HISS": 49, "r²SCAN": 48}, "Huang_Rhys_factor": {"HSE06": 83.0, "DD-r²SCAN": 85.0, "HISS": 97.0, "r²SCAN": 63.0}}, {"charge": 1, "net_spin_μB": 1, "structure_in_HSE06": "A 2-fold site of O is empty, 1.29 Å from the O and 2.94 Å from the O. A 2-fold site of O is empty, 1.70 Å from the O and 2.32 Å from the O. A 4-fold site of Si is empty, 1.58 Å from the O and 1.44 Å from the O. A 2-fold site of O is empty, 2.69 Å from the O and 1.25 Å from the O. Those two atoms are 2.93 Å apart.", "relaxation_energy_eV": {"HSE06": 4.06, "DD-r²SCAN": 4.06, "HISS": 4.09, "r²SCAN": 3.83}, "phonon_energy_meV": {"HSE06": 35, "DD-r²SCAN": 36, "HISS": 37, "r²SCAN": 34}, "Huang_Rhys_factor": {"HSE06": 110.0, "DD-r²SCAN": 110.0, "HISS": 100.0, "r²SCAN": 100.0}}], "electron_capture": {"reaction": "v_O–v_Si(+2) + e⁻ → v_O–v_Si(+1)", "centre": "attractive", "energy_released_eV": {"HSE06": 6.7, "DD-r²SCAN": 7.82, "HISS": 7.07, "r²SCAN": 6.93}, "barrier_on_the_curves_eV": {"HSE06": "not found, as the level stops moving", "DD-r²SCAN": "not found, as the level stops moving", "HISS": "not found, as the level stops moving", "r²SCAN": "not found, as the level stops moving"}, "Marcus's_barrier_eV": {"HSE06": 0.4, "DD-r²SCAN": 0.8, "HISS": 0.36, "r²SCAN": 0.81}, "emitted_light_eV": {"HSE06": 2.63, "DD-r²SCAN": 3.76, "HISS": 2.99, "r²SCAN": 3.09}, "no_cross_section": "No usable electron–phonon coupling was obtained."}, "hole_capture": {"reaction": "v_O–v_Si(+1) + h⁺ → v_O–v_Si(+2)", "centre": "repulsive", "energy_released_eV": {"HSE06": 1.12, "DD-r²SCAN": 2.76, "HISS": 1.9, "r²SCAN": -0.32}, "barrier_rests_on_an_extended_curve_in": "HSE06 and HISS", "barrier_on_the_curves_eV": {"r²SCAN": "not found, as too few points count"}, "Marcus's_barrier_eV": {"HSE06": 0.54, "DD-r²SCAN": 0.12, "HISS": 0.38, "r²SCAN": 1.05}, "absorbed_light_that_frees_the_carrier_eV": {"HSE06": 5.19, "DD-r²SCAN": 6.82, "HISS": 5.99, "r²SCAN": 3.51}, "no_cross_section": "No usable electron–phonon coupling was obtained."}, "agreement_between_methods": {"the_level_lies": {"in the gap's lower half": "HSE06, DD-r²SCAN and HISS", "outside the gap": "r²SCAN"}, "the_electron's_capture_is": {"inverted": "HSE06, DD-r²SCAN, HISS and r²SCAN"}, "the_hole's_capture_is": {"not inverted": "HSE06, DD-r²SCAN, HISS and r²SCAN"}, "range_of_λ_among_the_hybrids_as_percent_of_its_mean": 10}, "atoms_in_HSE06": {"orbital_that_takes_the_carrier": "By Löwdin's projections at x = 0.5 and one k-point, which can make like atoms differ, it has 48% on O2 (mostly p) and 45% on O7 (mostly p), and 0% on the half of the atoms that is furthest from the defect.", "bonds_and_near_distances_that_change_most_Å_from_+2_to_+1": ["Si1–O4 1.842 → 4.241", "Si1–O2 3.708 → 1.903", "Si2–O10 1.798 → 3.410", "O7–Si2 3.045 → 1.894", "O6–O7 2.844 → 3.286", "O4–Si4 1.781 → 1.608", "Si7–O4 1.753 → 1.600"], "columns": "atom | place at x = 0, in Å from the defect's middle | move to x = 1, in Å | moments at x = 0 and 1, in μB | Bader charges likewise", "about_those_places": "The cell is periodic, and some of these atoms lie nearer to each other, or to the defect's middle, by their images in the next cell than by these places."}, "curves_in_HSE06": {"columns": "x | Q in u½Å | the cell's energy in eV above its own minimum, of v_O–v_Si(+2) | of v_O–v_Si(+1). Brackets mark a point that the curve leaves out, as one charge's electrons are changing their state there or before it, and a dash one that wasn't obtained.", "points": ["-0.15 | -2.81 | 2.655 | 5.854", "-0.12 | -2.19 | 1.442 | 4.772", "-0.08 | -1.53 | 0.627 | 4.093", "-0.05 | -0.97 | 0.233 | 3.804", "0.00 | 0.00 | 0.000 | 3.733", "0.10 | 1.89 | 0.603 | 4.518", "0.20 | 3.79 | 1.899 | 5.724", "0.30 | 5.68 | 3.268 | 6.883", "0.40 | 7.58 | 4.194 | 7.562", "0.50 | 9.47 | 4.399 | 7.209", "0.60 | 11.37 | 3.984 | 5.821", "0.70 | 13.26 | 3.354 | 3.874", "0.80 | 15.16 | 2.904 | 1.917", "0.90 | 17.05 | (2.640) | 0.518", "1.00 | 18.95 | (2.560) | 0.000", "1.05 | 19.95 | (2.717) | 0.158", "1.10 | 20.90 | (3.054) | 0.606", "1.16 | 21.90 | (3.679) | 1.399", "1.21 | 22.96 | (4.749) | 2.610"]}, "host_crystal": {"primitive_cell_Å": ["4.9192 0.0000 0.0000", "-2.4596 4.2602 0.0000", "0.0000 0.0000 5.4160"], "supercell_matrix": [[-2, 1, 0], [-2, -3, 0], [2, 1, 2]], "nearest_image_Å": 13, "means_over_directions_in_r²SCAN": {"optical_permittivity": 2.4, "static_permittivity": 4.5, "mean_longitudinal_optical_phonon_meV": 124}, "masses_of_one_band_and_valley_in_HSE06": {"electron": {"density_of_states": 0.49, "harmonic_mean": 0.49}, "hole": {"density_of_states": 4.2, "harmonic_mean": 3.0}}}, "notes_on_the_results": {"notes_with_values_in_HSE06_unless_they_name_another_method": ["This v_O–v_Si(+2) lies 1.24 eV above the lowest that was found at that charge, and so is metastable. The level between the two charges' lowest states is at 2.37 eV from the valence band's edge.", "At its own structure v_O–v_Si(+2) has a lower electronic state than the one whose values are given: by 1.22 eV in HSE06 (net spin 2 μB), 1.59 eV in DD-r²SCAN (net spin 2 μB), 1.21 eV in HISS (net spin 2 μB) and 1.64 eV in r²SCAN (net spin 2 μB).", "At the other charge's structure v_O–v_Si(+2) has a lower electronic state than the one whose values are given: by 1.21 eV in DD-r²SCAN (net spin 0 μB).", "In v_O–v_Si(+2) the parts have moved apart.", "v_O–v_Si(+1) is never the lowest charge (a negative U), by at least 0.57 eV: +2 and 0 are equal at 1.80 eV from the valence band's edge.", "In HSE06, DD-r²SCAN, HISS and r²SCAN the charge correction of v_O–v_Si(+2) is large or fits poorly, so the level is less sure.", "In HSE06, DD-r²SCAN, HISS and r²SCAN the level stops moving along the line before it reaches the conduction band. An excited state, which an extended curve may follow, or other motions could still take it there, so this doesn't show that electrons are captured slowly.", "In HSE06, DD-r²SCAN, HISS and r²SCAN the carrier changes its orbital on the defect between the minima. The curves keep to one orbital, so barriers beyond that change are less sure.", "In HSE06, DD-r²SCAN, HISS and r²SCAN a curve has a hump between the minima, so the straight line is a poor path, and its barriers, phonon energies and cross-sections may be far off.", "In r²SCAN v_O–v_Si(+2) has a partly filled level, so its values are less sure.", "In r²SCAN the level lies outside the gap, so one of the two charges would give up its carrier to a band.", "A level that involves a strongly relaxed state can depend on the cell. "]}, "run_times": ["HSE06 relaxation and search for lower electronic states in our DFT code, 4 runs (142 atoms): 15 to 39 s each on one H200.", "HSE06 in our DFT code: both charges' relaxations, the points of both curves, and the searches for lower electronic states (142 atoms): 214 s on one H200.", "HSE06 relaxation of the perfect supercell, and band edges in the primitive cell, in our DFT code (144 atoms): 15 s on one H200.", "DD-r²SCAN in our DFT code: both charges' relaxations, the points of both curves, and the searches for lower electronic states (142 atoms): 488 s on one H200.", "DD-r²SCAN relaxation of the perfect supercell, and band edges in the primitive cell, in our DFT code (144 atoms): 14 s on one H200.", "HISS in our DFT code: both charges' relaxations, the points of both curves, and the searches for lower electronic states (142 atoms): 335 s on one H200.", "HISS relaxation of the perfect supercell, and band edges in the primitive cell, in our DFT code (144 atoms): 24 s on one H200.", "r²SCAN in our DFT code: both charges' relaxations, the points of both curves, and the searches for lower electronic states (142 atoms): 852 s on 32 vCPUs (Intel Xeon).", "r²SCAN relaxation of the perfect supercell, and band edges in the primitive cell, in our DFT code (144 atoms): 10 s on 32 vCPUs (AMD EPYC)."]}